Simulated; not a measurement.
{"formula": "Y3NiPt2Zn3", "space_group": "P-62m", "property": "relaxed structure and formation energy", "method": {"name": "r²SCAN", "program": "our DFT code", "known_error": "On alloys and other crystals with few anions or none in our tests, it missed measured formation enthalpies by 0.05 eV per atom and volumes by 1.5% on average. Its competing phases and elements may have used any of our builds. Put on one zero, their energies agreed within 0.13 meV per atom in nine of ten, but about one magnetic run in fifty ended in another state."}, "notes": ["A learned potential took the relaxation's first steps, and DFT finished it. No distortion of lower symmetry was looked for, except any that an order of spins or orbitals brings, so the crystal may be unstable against one.", "The values with spin–orbit coupling rest on a further run, with no atom moved. All the others leave it out. In our tests on six compounds, our DFT code and VASP differed by 0.01 eV per atom on average in the coupling's effect on the formation energy.", "The hull is built from a list of measured and predicted phases of these elements, in the same method. Most of those were relaxed by a learned potential and then loosely by DFT, which in a few left the potential's cell as it was.", "In our tests the cohesive energies of 22 transition metals missed by 0.4 eV per atom on average, and a compound carries its elements' errors in proportion.", "The states at the Fermi level are averaged over about 0.1 eV.", "The formation energy is relative to hcp Y (ferromagnetic in r²SCAN, unlike the real metal; the moments lower that metal by about 40 meV per Y atom), ferromagnetic fcc Ni, fcc Pt and hcp Zn.", "Our list of phases has no other structure of this formula, so none was compared."], "structure": {"cell": {"a": 7.157, "c": 3.826}, "sites": [["Y", "3f", 0.4032, 0, 0], ["Ni", "1a", 0, 0, 0], ["Pt", "2d", "1/3", "2/3", 0.5], ["Zn", "3g", 0.7684, 0, 0.5]], "relaxed_in": "r²SCAN", "before_relaxation": {"source": "a guess, made by putting other elements into another crystal's structure, and relaxing or resizing it with learned potentials", "space_group": "P-62m", "cell": {"a": 7.177, "c": 3.809}, "sites": [["Y", "3f", 0.4032, 0, 0], ["Ni", "1a", 0, 0, 0], ["Pt", "2d", "1/3", "2/3", 0.5], ["Zn", "3g", 0.7675, 0, 0.5]]}}, "values": {"formation_energy_eV_per_atom": -0.84, "energy_above_hull_meV_per_atom": 0, "cohesive_energy_eV_per_atom": 4.48, "band_gap_eV": 0.0, "states_at_fermi_level_per_eV_per_atom": 0.72, "unenhanced_sommerfeld_coefficient_mJ_per_K2_per_mol_of_atoms": 1.71, "density_g_per_cm3": 8.92, "volume_Å3_per_atom": 18.86, "magnetic_order": "none", "formation_energy_with_spin_orbit_eV_per_atom": -0.826, "band_gap_with_spin_orbit_eV": 0.0, "states_at_fermi_level_with_spin_orbit_per_eV_per_atom": 0.68, "dimensions_of_bonding": 3, "is_polar": false, "nearest_neighbours_Å": {"Ni–Zn": 2.53, "Pt–Zn": 2.82, "Y–Ni": 2.89}, "neighbours": {"Y": "1 Ni at 2.89 Å, 4 Pt at 2.90 Å and 6 Zn (4 at 3.15 and 2 at 3.24 Å)", "Ni": "6 Zn at 2.53 Å and 3 Y at 2.89 Å", "Pt": "3 Zn at 2.82 Å and 6 Y at 2.90 Å", "Zn": "2 Ni at 2.53 Å (98° apart), 2 Pt at 2.82 Å, 2 Zn at 2.87 Å and 6 Y (4 at 3.15 and 2 at 3.24 Å)"}, "shortest_distances_of_other_pairs_Å": {"Y–Y": 3.77, "Ni–Ni": 3.83, "Pt–Pt": 3.83}, "lowest_mixture_of_other_formulas": [{"formula": "YPtZn", "space_group": "Pnma", "share_of_atoms": 0.556, "formation_energy_eV_per_atom": -1.04, "structure_is_by_analogy": true}, {"formula": "Y3Ni6Zn2", "space_group": "Im-3m", "share_of_atoms": 0.204, "formation_energy_eV_per_atom": -0.42, "structure_is_from": "Alexandria"}, {"formula": "YZn2", "space_group": "Imma", "share_of_atoms": 0.167, "formation_energy_eV_per_atom": -0.453, "structure_is_by_analogy": true}, {"formula": "YPt", "space_group": "Pnma", "share_of_atoms": 0.074, "formation_energy_eV_per_atom": -1.351, "structure_is_from": "the Materials Project"}], "energy_above_that_mixture_meV_per_atom": -2}, "notes_on_the_results": {"notes": ["The relaxed crystal is itself among the listed phases, one built by analogy with a form of Y₃NiPt₂In₃.", "No lower state came from starting with parallel or opposed spins."]}, "run_times": {"relaxation_and_ground_state": ["The learned potential PET-OMat, first guess at the structure, which DFT may not use (9 atoms): 8 s on 4 vCPUs (Intel Xeon).", "Our DFT code, r²SCAN single point, 9 runs (9 atoms): from 10 s (225 k-points, light settings) to 22 s (637 k-points) on 4 vCPUs (AMD EPYC), summing to 2.7 min.", "Our DFT code, r²SCAN single point, 3 runs (spin-polarised, light settings): from 10 s (18 atoms, 5×5×5 k-mesh) to 12 s (9 atoms, 225 k-points) on 16 vCPUs (AMD EPYC), summing to 33 s.", "Our DFT code, r²SCAN relaxation (9 atoms, 270 k-points, 7 steps): 34 s on 4 vCPUs (AMD EPYC).", "Our DFT code, r²SCAN relaxation (9 atoms, 637 k-points, 4 steps): 14 s on 16 vCPUs (AMD EPYC).", "Our DFT code, r²SCAN single point with band energies (9 atoms, 360 k-points, bands at 128 k-points): 12 s on 16 vCPUs (AMD EPYC).", "Our DFT code, r²SCAN single point with density of states (9 atoms, 128 k-points, 1,024-point k-mesh for the density of states): 23 s on 4 vCPUs (AMD EPYC).", "Our DFT code, r²SCAN+SOC single point with density of states (9 atoms, 128 k-points, 1,024-point k-mesh for the density of states): 24 s on 16 vCPUs (AMD EPYC).", "Together these used 37 vCPU-minutes."]}}